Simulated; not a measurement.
{"formula": "K3Na3CoBr8", "space_group": "R-3m", "property": "effective masses", "method": {"name": "r²SCAN+U+rVV10 without spin–orbit coupling or phonons, as the bare bands' conductivity masses, averaged over each edge's carriers at 300 K", "program": "The DFT code and BoltzTraP2 26.3.1"}, "notes": ["A carrier's mass is the harmonic mean over directions.", "The distance to the next band is the least at one k-point, among the states within 0.1 eV of the edge.", "The masses are averaged over magnetic domains.", "The moments are held in their order, which a real crystal may have lost at 300 K. Another order, even of nearly the same energy, can halve or double a heavy mass.", "Values are capped at 50 mₑ. A heavier mass is only rough, and the interpolation's noise can make it far too light.", "These masses can depend strongly on the U, and with the same U two codes differed by a quarter in one of our tests. Real carriers in such a crystal may hop as small polarons, which are left out.", "The remaining notes are on the crystal's structure and ground state.", "In our tests on five chlorides and bromides, the gap in r²SCAN with a U was up to 1.5 eV too narrow.", "r²SCAN+U+rVV10 can choose the wrong magnetic order, or give one to a crystal that really has none."], "caution": "Some of these results are doubtful; see the notes after them.", "structure": {"cell": {"a": 8.48, "c": 22.218}, "sites": [["K", "9d", 0.5, 0, 0.5], ["Na", "9e", 0.5, 0, 0], ["Co", "3a", 0, 0, 0], ["Br", "6c", 0, 0, 0.2595], ["Br", "18h", 0.1503, 0.8497, 0.0668]], "relaxed_in": "r²SCAN+U+rVV10 (U = 2.3 eV on Co)", "starting_structure": "a calculated one from the Alexandria database"}, "values": {"electron_mass_mₑ": "over 50", "electron_masses_by_direction_mₑ": {"in the ab plane": "over 50", "along c": "over 50"}, "electron_density_of_states_mass_mₑ": 16, "effective_density_of_conduction_states_at_300_K_per_cm3": 1.6e+21, "distance_to_the_next_conduction_band_of_its_spin_eV": 0.38, "hole_mass_mₑ": 4.9, "hole_masses_by_direction_mₑ": {"in the ab plane": 3.9, "along c": 11}, "hole_density_of_states_mass_mₑ": 4.9, "effective_density_of_valence_states_at_300_K_per_cm3": 2.7e+20, "distance_to_the_next_valence_band_of_its_spin_eV": 0.01}, "ground_state": {"method": "r²SCAN+U+rVV10", "program": "dft", "energy_above_hull_meV_per_atom": 34, "magnetic_order": "antiferromagnetic", "kind_of_order_is_decided_in_this_method": false}, "notes_on_the_results": {"notes": ["Electrons: 340 mₑ in the ab plane and 2000 along c, with a harmonic mean of 470. Their density-of-states mass, with all bands and valleys, is 16.3 mₑ. At the edge's own wavevector, the next band of its spin lies 0.45 eV higher. Among the states within 0.1 eV of the edge, that vertical distance falls to about 0.38 eV.", "The magnetic cell is twice as large as the crystal's primitive cell. That folds the bands, so the next band can be the same one, brought from another wavevector.", "The remaining notes are on the crystal's structure and ground state.", "The magnetic order is undecided, since the lowest states are too close to rank with confidence. The spins lie 8.5 Å or more apart and hardly couple, so they would be paramagnetic at all but the lowest temperatures."], "on_the_method": {"known_error": "We have no test on magnets or on bands as narrow as its electrons' and holes', whose masses depend strongly on the functional and the U, and whose real carriers often hop as small polarons."}}, "run_times": {"this_property": ["r²SCAN+U+rVV10 single point with band energies, 6 runs (30 atoms, 54 k-points, spin-polarised): from 45 s (bands at 1 k-point) to 7.8 min (bands at 320 k-points) on 16 vCPUs (Intel Xeon), summing to 19 min.", "BoltzTraP2, band interpolation and Boltzmann transport (30 atoms, 30 bands, 356 irreducible k-points): 7 s on 4 vCPUs (AMD EPYC).", "Together these used 5.1 vCPU-hours."]}}